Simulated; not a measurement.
{"formula": "Rb3Ho2TmO6", "space_group": "C2/m", "property": "electric field gradients and quadrupole couplings", "method": {"name": "r²SCAN", "program": "our DFT code", "known_error": "In our tests on 74 crystals, 83 quadrupole couplings of various elements lay typically 10% from the measured ones, and within 25% four times in five, though small ones can be far off."}, "notes": ["The gradients are for atoms at rest. Vzz is the tensor's principal value of largest size. A coupling is the size of eQVzz/h, for the isotope's tabulated quadrupole moment Q (Stone, IAEA, INDC(NDS)-0833, 2021). A site's number counts its element's sites in the structure's order.", "Any hyperfine field from the 4f moments of Ho and Tm is left out.", "The remaining notes are on the crystal's structure and ground state.", "Ho and Tm are calculated as trivalent, with their 4f electrons held in the core, so those moments and levels are left out. Their PAW files are pslibrary's, regenerated with an added f projector that was set by agreement with VASP.", "Tm's empty 4f level may really lie below the conduction band, and narrow the gap.", "The gap in r²SCAN is usually too narrow, unless a real 4f level lies inside it."], "structure": {"cell": {"a": 5.961, "b": 10.324, "c": 6.792, "beta": 107.01}, "sites": [["Rb", "2a", 0, 0, 0], ["Rb", "4g", 0, 0.3335, 0], ["Ho", "4h", 0, 0.1667, 0.5], ["Tm", "2d", 0, 0.5, 0.5], ["O", "4i", 0.2277, 0, 0.6743], ["O", "8j", 0.2233, 0.3348, 0.6743]], "relaxed_in": "r²SCAN", "starting_structure": "a calculated one from the Alexandria database"}, "values": {"sites": {"Rb1": {"Vzz_1e21_V_per_m2": -13.5, "asymmetry": 0.01, "Vzz_axis": "at 42° to its shortest bond (to O)", "isotope": "87Rb", "quadrupole_coupling_size_MHz": 43.6, "highest_NQR_line_MHz": 21.8}, "Rb2": {"Vzz_1e21_V_per_m2": -13.5, "asymmetry": 0.0, "Vzz_axis": "at 42° to its shortest bond (to O)", "isotope": "87Rb", "quadrupole_coupling_size_MHz": 43.6, "highest_NQR_line_MHz": 21.8}, "Ho": {"Vzz_1e21_V_per_m2": null}, "Tm": {"Vzz_1e21_V_per_m2": null}, "O1": {"Vzz_1e21_V_per_m2": 0.154, "asymmetry": 0.73, "isotope": "17O", "quadrupole_coupling_size_MHz": 0.095, "highest_NQR_line_MHz": 0.026}, "O2": {"Vzz_1e21_V_per_m2": 0.156, "asymmetry": 0.71, "isotope": "17O", "quadrupole_coupling_size_MHz": 0.097, "highest_NQR_line_MHz": 0.027}}}, "ground_state": {"method": "r²SCAN", "program": "our DFT code", "energy_above_hull_meV_per_atom": 2, "magnetic_order_without_4f_moments": "none"}, "notes_on_the_results": {"notes": ["In 10²¹ V/m², Vzz comes out as +19.5 (asymmetry 0.00) at Ho and +18.6 (asymmetry 0.00) at Tm. That isn't given as a value, since the 4f electrons are frozen as a round shell, which leaves out their own gradient."]}, "run_times": {"this_property": ["Our DFT code, r²SCAN single point with electric field gradients (12 atoms, 192 k-points): 17 s on 4 vCPUs (Intel Xeon)."]}}